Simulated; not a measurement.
{"formula": "ScOF", "space_group": "Pbca", "property": "orbital make-up of the electronic states", "method": {"name": "r²SCAN, with Löwdin's projections of the states", "program": "our DFT code", "known_error": "In our tests on 61 crystals, our DFT code and VASP agreed within 0.05 eV on a centre and 1 point on a share nine times in ten, but another choice of orbitals often changes a share by 10 to 60% of itself, and typically moves a centre by 0.1 eV, or by 0.3 for an early metal's d and 0.7 for a metal's p."}, "notes": ["Our DFT code projects the states on free atoms' orbitals, made orthogonal by Löwdin's method, and our own script averages over energy, so counts and shares are approximate.", "A shell's centre is the mean energy of the middle 80% of its filled states, over all its element's atoms, and its marks are the means around their 10% and 90% points. Its count includes its share of the bonds, so a formally empty shell has one too.", "What a shell has below the lowest energy that is counted, as in the 2s bands of N, O and F, is left out, so its count can be short.", "Energies are from the valence-band top, and states are counted down to −12 eV. A shell may have gaps between its marks, so its centre is a mean and needn't be a level. Weight in a distant band can pull a mark far out, and the centre too.", "The shares of the highest filled and the lowest empty state are means over any states that are degenerate with them. Those within 0.3 eV can differ, since a flatter band nearby can outweigh that state.", "The rest of the states lies in shells that aren't named, such as most elements' outer s, or in no orbital, as between the atoms. Most metals' empty p shells aren't projected on, so their neighbours' counts and shares take in part of that weight.", "The d shell of Sc is wide enough to take in part of the neighbours' states, so its weight in the filled states can be too high.", "The remaining notes are on the crystal's structure and ground state.", "The gap in r²SCAN is typically 20 to 30% too narrow, by our tests."], "caution": "The crystal's structure or ground state is in some doubt; see the notes after the results.", "structure": {"cell": {"a": 5.309, "b": 10.119, "c": 10.003}, "sites": [["Sc", "8c", 0.1366, 0.0353, 0.1381], ["Sc", "8c", 0.1552, 0.236, 0.3905], ["O", "8c", 0.0911, 0.6267, 0.5062], ["O", "8c", 0.0997, 0.6532, 0.243], ["F", "8c", 0.103, 0.6192, 0.9911], ["F", "8c", 0.1409, 0.0949, 0.7635]], "relaxed_in": "r²SCAN", "starting_structure": "a calculated one from the Open Quantum Materials Database"}, "values": {"filled_shells": {"Sc 3d": {"electrons_per_atom": 1.1, "centre_eV": -2.48, "lower_mark_eV": -4.4, "upper_mark_eV": -0.7}, "O 2p": {"electrons_per_atom": 5.0, "centre_eV": -1.32, "lower_mark_eV": -3.2, "upper_mark_eV": -0.4}, "F 2p": {"electrons_per_atom": 5.6, "centre_eV": -3.65, "lower_mark_eV": -4.5, "upper_mark_eV": -1.8}}, "shares_within_0.3_eV_of_the_valence_band_top_percent": {"O 2p": 86, "Sc 3d": 7, "F 2p": 5, "the rest": 2}, "shares_within_0.3_eV_of_the_conduction_band_bottom_percent": {"Sc 3d": 92, "O 2p": 4, "F 2p": 3, "the rest": 2}, "shares_of_the_highest_filled_state_percent": {"O 2p": 89, "Sc 3d": 7, "F 2p": 2, "the rest": 2}, "shares_of_the_lowest_empty_state_percent": {"Sc 3d": 91, "O 2p": 5, "F 2p": 3, "the rest": 2}}, "ground_state": {"method": "r²SCAN", "program": "our DFT code", "energy_above_hull_meV_per_atom": 27, "magnetic_order": "none"}, "notes_on_the_results": {"notes": ["The remaining notes are on the crystal's structure and ground state.", "The crystal lies 27 meV per atom above another structure of this formula, one from the Materials Project in space group P2_1/c."]}, "run_times": {"this_property": ["Our DFT code, r²SCAN single point with density of states (48 atoms, 45 k-points, 396-point k-mesh for the density of states): 2.6 min on 16 vCPUs (Intel Xeon)."]}}